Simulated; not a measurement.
{"material": "Ni(111) on Ca-ended CaZrO₃(010) (orthorhombic perovskite structure)", "family": "metal films on oxides and halides", "design": {"metal": "Ni(111)", "substrate": "CaZrO3(010):Ca"}, "interface": "Ni(111) on Ca-ended CaZrO₃(010) (orthorhombic perovskite structure)", "metal_structure": "fcc", "model": "A clean film on a clean face, at 0 K. It is strained to a common cell with at least six of its atoms to a layer, and never to a smaller one or a multiple of that, even where the two lattices match, so it usually meets the face at many different sites. The work of adhesion is the work to part them, or twice the metal's surface energy if that is less. The contact angle follows from it by the Young–Dupré equation.", "method": "r²SCAN+rVV10 with PAW at 450 eV, in the DFT code. The learned potential PET-MAD searched for the face's reconstruction and the film's placing, and DFT relaxed the lowest that it found, with the ceramic's lower half held and the film's outer layers rigid. There is no dipole correction. Each material's crystal and surface energy, and an insulator's band edges, were calculated once beforehand, and aren't among this design's timed runs.", "check_against_measurements": {"summary": "The work of adhesion was compared with published wetting, mostly read at second hand (Harding 1970, Ogino 1973, Li 1992, Gladkikh 2015, and others). Nearly all is of liquid drops, whose works were divided by 0.78, the median ratio of the liquids' measured tensions to the calculated surface energies. On 46 pairs, changes were 0.73 J/m² off, against 0.84 for predicting none, but changes of substrate alone were no better than predicting none, and Fe, Co and Ni on silica came out about 1 J/m² too low. So the least change is supported only for a change of metal. A single contact angle, fitted to all pairs, does better, at 0.60. Pairs that reacted in the laboratory were left out, though some are allowed here, such as Ti on MgO. The angle was not scored, and the height and the barrier are unchecked. Three pairs that were found later, on Y₂O₃ and BaTiO₃, were missed by 0.4 to 0.6 J/m², and leave those figures nearly as they are. Only 16 of the listed crystals were compared, so the rest are unchecked, as are films of Sb, Bi and compounds.", "properties": {"work of adhesion": {"bar": "missed, with an error in a change of 0.73 J/m² where at most 0.45 was allowed, and 73% of signs right where 80% were needed", "least_change_taken_as_resolved": "0.8 J/m²"}}, "failed": {"a work of adhesion's change between two substrates": "an error in a change of 0.68 J/m², against a bar of 0.45 and 0.60 for predicting no change"}}, "known_limit": "The work to part is the strained film's, while the metal's surface energy is the unstrained one. The contact angle, the cap on the work of adhesion and any interface energy therefore mix the two, and may be biased where the strain changes the film's area by over 5%, as it does in this cell. The size of that bias wasn't calculated.", "warnings": ["This face's ending names its highest atoms, or an ionic crystal's highest cation, which needn't make up its whole outer plane.", "The pair was screened for reactions by a potential with no spin, which can miss this metal's."], "work_of_adhesion_J_per_m2": 1.46, "work_to_part_J_per_m2": 1.46, "work_to_part_before_sides_relax_J_per_m2": 2.15, "work_to_part_by_PET_MAD_J_per_m2": 1.16, "given_back_as_sides_relax_J_per_m2": {"film": 0.56, "ceramic": 0.13}, "contact_angle_degrees": 114, "metal_surface_energy_J_per_m2": 2.47, "ceramic_surface_energy_mean_of_both_faces_J_per_m2": 1.48, "first_layer_above_highest_ceramic_atom_angstrom": 2.33, "first_layer_to_nearest_ceramic_atom": {"Ni–Ca": {"least_angstrom": 2.78, "mean_angstrom": 3.06, "film_atoms": 20, "film_atoms_near_the_least": 14, "near_means_within_angstrom": 0.35}, "Ni–O": {"least_angstrom": 1.9, "mean_angstrom": 2.89, "film_atoms": 20, "film_atoms_near_the_least": 6, "near_means_within_angstrom": 0.35}, "Ni–Zr": {"least_angstrom": 3.8, "mean_angstrom": 4.67, "film_atoms": 20, "film_atoms_near_the_least": 6, "near_means_within_angstrom": 0.35}}, "in_the_top_angstrom_of_a_cell_of_the_bare_face": "2 O and 2 Ca", "area_angstrom2": 96.1, "film_principal_strains": [-0.0142, -0.0634], "angle_as_laid_between_film_shortest_in_plane_bond_and_face_shortest_repeat_degrees": 14.5, "k_mesh": [3, 2, 1], "electron_barrier_with_HSE06_edges_eV": 2.29, "ceramic_HSE06_gap_on_its_mesh_eV": 5.66, "barrier_range_over_the_middle_atoms_eV": 0.28, "barrier_definition": "The bulk's HSE06 conduction edge, lined up on the electrostatic potential at the slab's middle atoms, less the slab's r²SCAN+rVV10 Fermi level. The range is the span of those atoms' line-ups. That span is between single sites of a thin, relaxed slab, and isn't the mean's error. In 173 test designs the innermost atoms alone moved the mean by at most about 0.25 eV.", "bulk_HSE06_and_r2SCAN_edges_seconds_on_16_CPUs": 69, "crystals": ["CaZrO₃ is indexed in Pnma, with a = 5.755 Å, b = 7.991 Å, c = 5.565 Å, as DFT relaxed it. It started from the Crystallography Open Database's entry 1532747, which PET-MAD relaxed first."], "structure_relaxed_by_PET_MAD": {"cell_angstrom": [[5.565, 5.755, 0.0], [-11.13, 5.755, 0.0], [0.0, 0.0, 33.94]], "elements": ["Ca", "Ca", "Ca", "Ca", "Ca", "Ca", "O", "O", "O", "O", "O", "O", "O", "O", "O", "O", "O", "O", "Zr", "Zr", "Zr", "Zr", "Zr", "Zr", "O", "O", "O", "O", "O", "O", "Ca", "Ca", "Ca", "Ca", "Ca", "Ca", "O", "O", "O", "O", "O", "O", "O", "O", "O", "O", "O", "O", "Zr", "Zr", "Zr", "Zr", "Zr", "Zr", "O", "O", "O", "O", "O", "O", "Ca", "Ca", "Ca", "Ca", "Ca", "Ca", "O", "O", "O", "O", "O", "O", "O", "O", "O", "O", "O", "O", "Zr", "Zr", "Zr", "Zr", "Zr", "Zr", "O", "O", "O", "O", "O", "O", "Ca", "Ca", "Ca", "Ca", "Ca", "Ca", "O", "O", "O", "O", "O", "O", "O", "O", "O", "O", "O", "O", "Zr", "Zr", "Zr", "Zr", "Zr", "Zr", "O", "O", "O", "O", "O", "O", "Ni", "Ni", "Ni", "Ni", "Ni", "Ni", "Ni", "Ni", "Ni", "Ni", "Ni", "Ni", "Ni", "Ni", "Ni", "Ni", "Ni", "Ni", "Ni", "Ni", "Ni", "Ni", "Ni", "Ni", "Ni", "Ni", "Ni", "Ni", "Ni", "Ni", "Ni", "Ni", "Ni", "Ni", "Ni", "Ni", "Ni", "Ni", "Ni", "Ni", "Ni", "Ni", "Ni", "Ni", "Ni", "Ni", "Ni", "Ni", "Ni", "Ni", "Ni", "Ni", "Ni", "Ni", "Ni", "Ni", "Ni", "Ni", "Ni", "Ni", "Ni", "Ni", "Ni", "Ni", "Ni", "Ni", "Ni", "Ni", "Ni", "Ni", "Ni", "Ni", "Ni", "Ni", "Ni", "Ni", "Ni", "Ni", "Ni", "Ni"], "positions_angstrom": [[-2.708, 5.469, 19.814], [-8.284, 5.508, 19.742], [2.76, 5.358, 19.75], [-0.089, 8.347, 19.814], [-5.483, 8.303, 19.761], [-0.022, 2.671, 19.761], [-2.31, 3.133, 19.852], [-2.437, 8.881, 19.931], [-7.776, 8.615, 19.913], [-0.637, 0.399, 19.899], [-0.393, 5.92, 19.906], [-6.007, 5.966, 19.872], [1.761, 6.85, 18.254], [-3.829, 6.867, 18.294], [-9.438, 6.874, 18.29], [-4.536, 3.954, 18.268], [-4.525, 9.78, 18.271], [1.136, 4.017, 18.316], [-2.8, 2.872, 17.881], [-2.808, 8.646, 17.905], [2.811, 2.824, 17.917], [-5.53, 5.736, 17.889], [-5.599, 11.541, 17.948], [0.037, 5.753, 17.886], [-1.703, 4.646, 17.488], [-7.29, 4.641, 17.497], [3.844, 4.619, 17.529], [-1.072, 1.778, 17.409], [-1.055, 7.53, 17.558], [-6.612, 7.483, 17.429], [2.852, 6.045, 15.906], [-2.717, 6.044, 15.883], [-8.318, 6.03, 15.887], [-0.034, 3.155, 15.853], [-5.628, 3.162, 15.904], [-5.619, 8.947, 15.89], [-3.386, 2.628, 15.858], [-3.362, 8.391, 15.886], [2.219, 2.612, 15.883], [-4.958, 5.486, 15.868], [-10.586, 5.532, 15.89], [0.593, 5.503, 15.874], [-1.092, 1.732, 14.316], [-1.096, 7.471, 14.362], [-6.637, 7.489, 14.325], [-1.691, 4.602, 14.338], [-7.252, 4.6, 14.347], [3.868, 4.604, 14.344], [-5.565, 5.748, 13.879], [-11.137, 5.754, 13.885], [-0.002, 5.747, 13.873], [-2.785, 2.872, 13.873], [-2.777, 8.625, 13.877], [2.796, 2.866, 13.882], [-4.47, 4.023, 13.409], [-4.47, 9.772, 13.443], [1.09, 4.008, 13.441], [1.681, 6.897, 13.416], [-3.867, 6.894, 13.433], [-9.432, 6.886, 13.441], [-2.859, 5.455, 11.866], [-8.423, 5.455, 11.866], [2.706, 5.455, 11.866], [0.076, 8.333, 11.866], [-5.488, 8.333, 11.866], [0.076, 2.578, 11.866], [-2.178, 3.12, 11.866], [-2.177, 8.875, 11.866], [-7.742, 8.875, 11.866], [4.96, 5.998, 11.866], [-0.605, 5.998, 11.866], [-6.17, 5.998, 11.866], [1.654, 6.937, 10.366], [-3.911, 6.937, 10.366], [-9.476, 6.937, 10.366], [-4.437, 4.059, 10.365], [-4.437, 9.814, 10.365], [1.128, 4.059, 10.365], [-2.78, 2.863, 9.888], [-2.78, 8.618, 9.888], [-8.345, 8.618, 9.888], [-5.567, 5.741, 9.888], [-5.567, 11.496, 9.888], [-0.002, 5.741, 9.888], [-1.666, 4.584, 9.385], [-7.23, 4.584, 9.385], [3.899, 4.584, 9.385], [-1.117, 1.706, 9.384], [-1.117, 7.461, 9.384], [-6.682, 7.461, 9.384], [2.939, 6.009, 7.749], [-2.625, 6.009, 7.749], [-8.19, 6.009, 7.749], [-0.157, 3.131, 7.749], [-5.721, 3.131, 7.749], [-5.721, 8.887, 7.749], [-3.417, 2.656, 7.872], [-3.417, 8.412, 7.872], [2.148, 2.656, 7.872], [-4.93, 5.534, 7.872], [-10.495, 5.534, 7.872], [0.634, 5.534, 7.872], [-1.201, 1.574, 6.319], [-1.201, 7.33, 6.319], [-6.766, 7.33, 6.319], [-1.581, 4.452, 6.319], [-7.146, 4.452, 6.319], [3.983, 4.452, 6.319], [-5.436, 5.768, 5.963], [-11.0, 5.768, 5.963], [0.129, 5.768, 5.963], [-2.911, 2.89, 5.963], [-2.911, 8.645, 5.963], [2.654, 2.89, 5.963], [-4.491, 3.999, 5.5], [-4.492, 9.754, 5.5], [1.073, 3.999, 5.5], [1.71, 6.876, 5.5], [-3.855, 6.876, 5.5], [-9.42, 6.876, 5.5], [-1.437, 7.281, 22.382], [-1.983, 4.958, 22.536], [-3.066, 8.949, 21.754], [-3.721, 6.714, 22.43], [1.346, 10.166, 22.306], [0.828, 7.859, 22.476], [-5.392, 8.372, 22.515], [-5.934, 6.085, 21.757], [-0.907, 9.599, 22.461], [-7.058, 10.12, 22.462], [-7.689, 7.955, 21.75], [-2.578, 11.299, 22.467], [-8.774, 11.866, 22.401], [-9.349, 9.6, 22.266], [-4.28, 12.998, 22.43], [-4.771, 10.657, 22.245], [-11.003, 11.332, 21.698], [-11.562, 8.938, 22.504], [-6.47, 12.31, 21.79], [-8.142, 14.208, 21.662], [-0.346, 8.479, 24.456], [-0.88, 6.174, 24.375], [-2.013, 10.225, 24.477], [-2.589, 7.932, 24.321], [-3.14, 5.603, 24.459], [1.9, 9.051, 24.339], [-4.224, 9.633, 24.294], [-4.802, 7.321, 24.498], [0.189, 10.821, 24.294], [-5.916, 11.396, 24.268], [-6.468, 9.082, 24.491], [-6.995, 6.828, 24.043], [-7.538, 13.142, 23.934], [-8.142, 10.806, 24.453], [-8.675, 8.486, 24.286], [-3.669, 11.936, 24.47], [-9.768, 12.516, 24.482], [-10.377, 10.239, 24.276], [-5.342, 13.655, 24.486], [-12.59, 9.613, 24.519], [0.607, 9.516, 26.439], [0.051, 7.214, 26.439], [-1.062, 11.242, 26.439], [-1.619, 8.94, 26.439], [-2.175, 6.638, 26.439], [-2.732, 4.336, 26.439], [-3.288, 10.667, 26.439], [-3.844, 8.365, 26.439], [-4.401, 6.063, 26.439], [-4.957, 12.394, 26.439], [-5.514, 10.092, 26.439], [-6.07, 7.789, 26.439], [-6.627, 14.12, 26.439], [-7.183, 11.818, 26.439], [-7.74, 9.516, 26.439], [-8.296, 7.214, 26.439], [-8.853, 13.545, 26.439], [-9.409, 11.242, 26.439], [-9.966, 8.94, 26.439], [-11.635, 10.667, 26.439], [-1.248, 7.598, 28.44], [-1.804, 5.295, 28.44], [-2.917, 9.324, 28.44], [-3.474, 7.022, 28.44], [1.535, 10.475, 28.44], [0.978, 8.173, 28.44], [-5.143, 8.749, 28.44], [-5.699, 6.446, 28.44], [-0.691, 9.9, 28.44], [-6.812, 10.475, 28.44], [-7.369, 8.173, 28.44], [-2.361, 11.626, 28.44], [-8.482, 12.202, 28.44], [-9.038, 9.9, 28.44], [-4.03, 13.353, 28.44], [-4.586, 11.051, 28.44], [-10.708, 11.626, 28.44], [-11.264, 9.324, 28.44], [-6.256, 12.777, 28.44], [-7.925, 14.504, 28.44]]}, "structure_relaxed_by_DFT": {"cell_angstrom": [[5.565, 5.755, 0.0], [-11.13, 5.755, 0.0], [0.0, 0.0, 33.94]], "elements": ["Ca", "Ca", "Ca", "Ca", "Ca", "Ca", "O", "O", "O", "O", "O", "O", "O", "O", "O", "O", "O", "O", "Zr", "Zr", "Zr", "Zr", "Zr", "Zr", "O", "O", "O", "O", "O", "O", "Ca", "Ca", "Ca", "Ca", "Ca", "Ca", "O", "O", "O", "O", "O", "O", "O", "O", "O", "O", "O", "O", "Zr", "Zr", "Zr", "Zr", "Zr", "Zr", "O", "O", "O", "O", "O", "O", "Ca", "Ca", "Ca", "Ca", "Ca", "Ca", "O", "O", "O", "O", "O", "O", "O", "O", "O", "O", "O", "O", "Zr", "Zr", "Zr", "Zr", "Zr", "Zr", "O", "O", "O", "O", "O", "O", "Ca", "Ca", "Ca", "Ca", "Ca", "Ca", "O", "O", "O", "O", "O", "O", "O", "O", "O", "O", "O", "O", "Zr", "Zr", "Zr", "Zr", "Zr", "Zr", "O", "O", "O", "O", "O", "O", "Ni", "Ni", "Ni", "Ni", "Ni", "Ni", "Ni", "Ni", "Ni", "Ni", "Ni", "Ni", "Ni", "Ni", "Ni", "Ni", "Ni", "Ni", "Ni", "Ni", "Ni", "Ni", "Ni", "Ni", "Ni", "Ni", "Ni", "Ni", "Ni", "Ni", "Ni", "Ni", "Ni", "Ni", "Ni", "Ni", "Ni", "Ni", "Ni", "Ni", "Ni", "Ni", "Ni", "Ni", "Ni", "Ni", "Ni", "Ni", "Ni", "Ni", "Ni", "Ni", "Ni", "Ni", "Ni", "Ni", "Ni", "Ni", "Ni", "Ni", "Ni", "Ni", "Ni", "Ni", "Ni", "Ni", "Ni", "Ni", "Ni", "Ni", "Ni", "Ni", "Ni", "Ni", "Ni", "Ni", "Ni", "Ni", "Ni", "Ni"], "positions_angstrom": [[-2.708, 5.452, 19.755], [-8.287, 5.484, 19.675], [2.786, 5.357, 19.702], [-0.081, 8.337, 19.759], [-5.505, 8.315, 19.683], [0.001, 2.652, 19.707], [-2.254, 3.131, 19.829], [-2.377, 8.902, 19.881], [-7.758, 8.686, 19.87], [-0.634, 0.397, 19.862], [-0.447, 5.956, 19.866], [-6.053, 6.011, 19.833], [1.754, 6.871, 18.269], [-3.83, 6.888, 18.292], [-9.439, 6.903, 18.292], [-4.511, 3.988, 18.292], [-4.502, 9.804, 18.266], [1.139, 4.038, 18.303], [-2.79, 2.875, 17.866], [-2.796, 8.646, 17.871], [2.811, 2.84, 17.879], [-5.528, 5.745, 17.864], [-5.59, 11.547, 17.916], [0.039, 5.761, 17.862], [-1.704, 4.663, 17.465], [-7.284, 4.661, 17.464], [3.844, 4.644, 17.497], [-1.059, 1.798, 17.393], [-1.046, 7.55, 17.509], [-6.598, 7.517, 17.412], [2.862, 6.063, 15.876], [-2.706, 6.056, 15.858], [-8.306, 6.043, 15.853], [-0.042, 3.173, 15.828], [-5.628, 3.179, 15.866], [-5.622, 8.964, 15.856], [-3.389, 2.638, 15.852], [-3.373, 8.399, 15.867], [2.21, 2.622, 15.867], [-4.946, 5.496, 15.856], [-10.573, 5.546, 15.876], [0.606, 5.515, 15.859], [-1.094, 1.736, 14.311], [-1.096, 7.477, 14.35], [-6.641, 7.491, 14.321], [-1.686, 4.606, 14.333], [-7.247, 4.603, 14.339], [3.873, 4.608, 14.338], [-5.562, 5.756, 13.869], [-11.134, 5.761, 13.873], [0.003, 5.754, 13.864], [-2.786, 2.88, 13.866], [-2.778, 8.63, 13.866], [2.795, 2.874, 13.871], [-4.473, 4.023, 13.405], [-4.473, 9.774, 13.434], [1.09, 4.011, 13.43], [1.686, 6.9, 13.408], [-3.866, 6.896, 13.42], [-9.429, 6.889, 13.43], [-2.859, 5.455, 11.866], [-8.423, 5.455, 11.866], [2.706, 5.455, 11.866], [0.076, 8.333, 11.866], [-5.488, 8.333, 11.866], [0.076, 2.578, 11.866], [-2.178, 3.12, 11.866], [-2.177, 8.875, 11.866], [-7.742, 8.875, 11.866], [4.96, 5.998, 11.866], [-0.605, 5.998, 11.866], [-6.17, 5.998, 11.866], [1.654, 6.937, 10.366], [-3.911, 6.937, 10.366], [-9.476, 6.937, 10.366], [-4.437, 4.059, 10.365], [-4.437, 9.814, 10.365], [1.128, 4.059, 10.365], [-2.78, 2.863, 9.888], [-2.78, 8.618, 9.888], [-8.345, 8.618, 9.888], [-5.567, 5.741, 9.888], [-5.567, 11.496, 9.888], [-0.002, 5.741, 9.888], [-1.666, 4.584, 9.385], [-7.23, 4.584, 9.385], [3.899, 4.584, 9.385], [-1.117, 1.706, 9.384], [-1.117, 7.461, 9.384], [-6.682, 7.461, 9.384], [2.939, 6.009, 7.749], [-2.625, 6.009, 7.749], [-8.19, 6.009, 7.749], [-0.157, 3.131, 7.749], [-5.721, 3.131, 7.749], [-5.721, 8.887, 7.749], [-3.417, 2.656, 7.872], [-3.417, 8.412, 7.872], [2.148, 2.656, 7.872], [-4.93, 5.534, 7.872], [-10.495, 5.534, 7.872], [0.634, 5.534, 7.872], [-1.201, 1.574, 6.319], [-1.201, 7.33, 6.319], [-6.766, 7.33, 6.319], [-1.581, 4.452, 6.319], [-7.146, 4.452, 6.319], [3.983, 4.452, 6.319], [-5.436, 5.768, 5.963], [-11.0, 5.768, 5.963], [0.129, 5.768, 5.963], [-2.911, 2.89, 5.963], [-2.911, 8.645, 5.963], [2.654, 2.89, 5.963], [-4.491, 3.999, 5.5], [-4.492, 9.754, 5.5], [1.073, 3.999, 5.5], [1.71, 6.876, 5.5], [-3.855, 6.876, 5.5], [-9.42, 6.876, 5.5], [-1.435, 7.305, 22.378], [-1.988, 4.97, 22.535], [-3.076, 8.968, 21.723], [-3.711, 6.728, 22.46], [1.337, 10.186, 22.285], [0.825, 7.868, 22.474], [-5.387, 8.387, 22.496], [-5.917, 6.102, 21.736], [-0.915, 9.617, 22.477], [-7.057, 10.131, 22.473], [-7.678, 7.965, 21.732], [-2.569, 11.32, 22.445], [-8.755, 11.889, 22.401], [-9.348, 9.623, 22.257], [-4.271, 13.015, 22.452], [-4.768, 10.673, 22.216], [-10.992, 11.344, 21.678], [-11.559, 8.961, 22.506], [-6.461, 12.344, 21.795], [-8.148, 14.237, 21.653], [-0.347, 8.478, 24.463], [-0.88, 6.18, 24.378], [-2.006, 10.236, 24.481], [-2.584, 7.94, 24.34], [-3.134, 5.609, 24.474], [1.901, 9.063, 24.327], [-4.219, 9.643, 24.273], [-4.799, 7.329, 24.506], [0.2, 10.821, 24.304], [-5.904, 11.396, 24.272], [-6.462, 9.08, 24.495], [-6.994, 6.824, 24.044], [-7.541, 13.154, 23.963], [-8.131, 10.812, 24.458], [-8.676, 8.502, 24.301], [-3.659, 11.942, 24.477], [-9.766, 12.525, 24.484], [-10.369, 10.249, 24.288], [-5.341, 13.659, 24.494], [-12.585, 9.631, 24.527], [0.597, 9.499, 26.456], [0.041, 7.197, 26.456], [-1.072, 11.225, 26.456], [-1.628, 8.923, 26.456], [-2.185, 6.621, 26.456], [-2.741, 4.319, 26.456], [-3.298, 10.65, 26.456], [-3.854, 8.348, 26.456], [-4.411, 6.046, 26.456], [-4.967, 12.376, 26.456], [-5.524, 10.074, 26.456], [-6.08, 7.772, 26.456], [-6.637, 14.103, 26.456], [-7.193, 11.801, 26.456], [-7.75, 9.499, 26.456], [-8.306, 7.197, 26.456], [-8.863, 13.528, 26.456], [-9.419, 11.225, 26.456], [-9.976, 8.923, 26.456], [-11.645, 10.65, 26.456], [-1.258, 7.58, 28.457], [-1.814, 5.278, 28.457], [-2.927, 9.307, 28.457], [-3.483, 7.005, 28.457], [1.525, 10.458, 28.457], [0.968, 8.156, 28.457], [-5.153, 8.731, 28.457], [-5.709, 6.429, 28.457], [-0.701, 9.882, 28.457], [-6.822, 10.458, 28.457], [-7.379, 8.156, 28.457], [-2.37, 11.609, 28.457], [-8.492, 12.185, 28.457], [-9.048, 9.882, 28.457], [-4.04, 13.336, 28.457], [-4.596, 11.034, 28.457], [-10.718, 11.609, 28.457], [-11.274, 9.307, 28.457], [-6.266, 12.76, 28.457], [-7.935, 14.487, 28.457]]}, "run_times": ["search of a film's placings with PET-MAD (200 atoms): 368 s on 16 vCPUs (AMD EPYC).", "r²SCAN+rVV10 relaxation of a slab (200 atoms): 1,036 s on 60 vCPUs (Intel Xeon).", "r²SCAN+rVV10 relaxation of a slab, 4 runs (80 to 120 atoms): 58 to 3,081 s each on 16 vCPUs (AMD EPYC).", "r²SCAN+rVV10 levels of a slab (200 atoms): 201 s on 60 vCPUs (Intel Xeon)."]}